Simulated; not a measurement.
{"formula": "BaAu10Sn", "space_group": "Pmmm", "property": "orbital make-up of the electronic states", "method": {"name": "r²SCAN, with Löwdin's projections of the states", "program": "our DFT code", "known_error": "In our tests on 61 crystals, our DFT code and VASP agreed within 0.05 eV on a centre and 1 point on a share nine times in ten, but another choice of orbitals often changes a share by 10 to 60% of itself, and typically moves a centre by 0.1 eV, or by 0.3 for an early metal's d and 0.7 for a metal's p."}, "notes": ["Our DFT code projects the states on free atoms' orbitals, made orthogonal by Löwdin's method, and our own script averages over energy, so counts and shares are approximate.", "A shell's centre is the mean energy of the middle 80% of its filled states, over all its element's atoms, and its marks are the means around their 10% and 90% points. Its count includes its share of the bonds, so a formally empty shell has one too.", "Energies are from the Fermi level, and states are counted down to −12 eV, or −17 for Ba 5p, Sn 5s and Sn 5p. A shell may have gaps between its marks, so its centre is a mean and needn't be a level. Weight in a distant band can pull a mark far out, and the centre too.", "Densities of states are of both spins, and are converged to about 5%, except beside narrow peaks and in dips. Those at the Fermi level are averaged over about 0.1 eV, so beside a steep edge they take in its tail.", "The empty d shell of Ba is projected on for the shares, and not for the counts.", "The d shell of Ba is wide enough to take in part of the neighbours' states, so its weight at the Fermi level can be too high.", "These states are calculated without spin–orbit coupling, which would split Au 5d, Ba 5p and Sn 5p."], "caution": "Some of these results are doubtful; see the notes after them.", "values": {"filled_shells": {"Ba 5p": {"electrons_per_atom": 6.0, "centre_eV": -13.74, "lower_mark_eV": -13.8, "upper_mark_eV": -13.3}, "Au 5d": {"electrons_per_atom": 9.8, "centre_eV": -4.4, "lower_mark_eV": -6.2, "upper_mark_eV": -2.6}, "Sn 5s": {"electrons_per_atom": 1.9, "centre_eV": -6.64, "lower_mark_eV": -8.9, "upper_mark_eV": -2.2}, "Sn 5p": {"electrons_per_atom": 2.5, "centre_eV": -3.03, "lower_mark_eV": -6.5, "upper_mark_eV": -0.2}}, "states_at_the_fermi_level_per_eV_per_atom": 0.35, "mean_states_per_eV_per_atom_in_ranges_from_the_fermi_level": {"−1.5 to 0 eV": 0.29, "−0.3 to 0 eV": 0.37, "0 to 0.3 eV": 0.35, "0 to 1.5 eV": 0.36}, "shares_at_the_fermi_level_percent": {"Sn 5p": 27, "Au 5d": 22, "Ba 5d": 9, "Sn 5s": 2, "the rest": 40}, "states_at_the_fermi_level_per_eV_per_atom_of_its_element": {"Ba 5d": 0.38, "Au 5d": 0.095, "Sn 5s": 0.068, "Sn 5p": 1.14}}, "structure": {"cell": {"a": 4.676, "b": 5.653, "c": 9.732}, "sites": [["Ba", "1a", 0, 0, 0], ["Au", "1d", 0.5, 0, 0.5], ["Au", "1f", 0.5, 0.5, 0], ["Au", "2q", 0, 0, 0.3443], ["Au", "2r", 0, 0.5, 0.1978], ["Au", "4v", 0.5, 0.2455, 0.2464], ["Sn", "1g", 0, 0.5, 0.5]], "relaxed_in": "r²SCAN", "starting_structure": "a calculated one from the Alexandria database"}, "ground_state": {"method": "r²SCAN", "program": "our DFT code", "energy_above_hull_meV_per_atom": 58, "magnetic_order": "none"}, "notes_on_the_results": {"notes": ["Within 1.5 eV of the Fermi level the density of states, per eV and atom and averaged over about 0.1 eV, is highest (0.41) at +1.05 eV. Within 1.5 eV of the Fermi level it is lowest (0.20) at −1.40 eV.", "The rest of the states lies in shells that aren't named, such as most elements' outer s, or in no orbital, as between the atoms. At the Fermi level it is so large that the named shells are a poor description. Most metals' empty p shells aren't projected on, so their neighbours' counts and shares take in part of that weight."]}, "run_times": {"this_property": ["Our DFT code, r²SCAN single point with density of states, 2 runs (12 atoms, 224 k-points, 1,176-point k-mesh for the density of states): 44 to 53 s each on 16 vCPUs.", "Of these, the runs added for the analysis of the shells (methods run: r²SCAN) used 12 vCPU-minutes.", "Of these, the runs added for the analysis of the Fermi level (methods run: r²SCAN) used 14 vCPU-minutes.", "A calculation may also rest on runs that weren't added for it."]}}